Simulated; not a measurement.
{"formula": "C33H20", "space_group": "I-4", "property": "spin–orbit splittings at the band edges", "method": {"name": "r²SCAN with spin–orbit coupling", "program": "dft", "known_error": "In our tests on 11 semiconductors with no atom heavier than tellurium, r²SCAN's split-off energies were typically 5% under the measured ones (in Carrier and Wei, arXiv:cond-mat/0403409), while its gaps are usually too narrow, and its spin splittings have had only one test against measurement (Sakano et al., arXiv:1205.3005)."}, "notes": ["The bands, and so the gap, were made self-consistent with spin–orbit coupling, with no atom moved.", "Coordinates of k are in the reciprocal axes of the conventional cell.", "The remaining notes are on the crystal's structure and ground state.", "In a crystal of molecules, the gap in r²SCAN+rVV10 was typically 35 to 45% narrower than by G₀W₀ in our tests."], "values": {"r²SCAN_gap_without_the_coupling_eV": 3.5, "r²SCAN_gap_with_the_coupling_eV": 3.5, "valence_top_at": "zone-boundary point k = (1, 0, 0)", "conduction_bottom_at": "near k = (0, 0, 0.53)", "valence_spin_splitting_meV": 0, "conduction_spin_splitting_meV": 0}, "structure": {"cell": {"a": 12.632, "c": 6.984}, "sites": [["C", "2a", 0, 0, 0], ["C", "8g", 0.0146, 0.2081, 0.3969], ["C", "8g", 0.0315, 0.9067, 0.1306], ["C", "8g", 0.0361, 0.122, 0.2808], ["C", "8g", 0.0775, 0.7318, 0.3681], ["C", "8g", 0.0625, 0.3799, 0.9283], ["C", "8g", 0.0996, 0.6411, 0.481], ["C", "8g", 0.1241, 0.8485, 0.1064], ["C", "8g", 0.1473, 0.7628, 0.2233], ["H", "8g", -0.007, 0.364, 0.8465], ["H", "8g", 0.0688, 0.2292, 0.5112], ["H", "8g", 0.0762, 0.8927, 0.6932], ["H", "8g", 0.1298, 0.1808, 1.0024], ["H", "8g", 0.2202, 0.719, 0.2019]], "relaxed_in": "r²SCAN+rVV10", "starting_structure": "a measured one from the Crystallography Open Database"}, "ground_state": {"method": "r²SCAN+rVV10", "program": "dft", "energy_above_hull_meV_per_atom": 337, "magnetic_order": "none"}, "notes_on_the_results": {"notes": ["Without the coupling, neither edge is a threefold level that lies clear of the other bands, so no split-off energy is given.", "Spins at the valence edge: the band's two branches lie within 1 meV of each other. At the zone-boundary point k = (1, 0, 0) the level is fourfold, or nearly, so no one linear coefficient describes it.", "Spins at the conduction edge: the band's two branches lie within 1 meV of each other. The edge is a valley away from the k-points at which time reversal makes them meet, so it has no linear coefficient.", "The remaining notes are on the crystal's structure and ground state.", "Its volume ends 8% smaller than in the measured structure from which it began. The calculation leaves out thermal and zero-point expansion."]}, "run_times": {"this_property": ["r²SCAN single point (53 atoms, 24 k-points): 21 s on 4 vCPUs (Intel Xeon).", "r²SCAN single point (53 atoms, 81 k-points): 17 s on 16 vCPUs (AMD EPYC).", "r²SCAN single point with band energies, 3 runs (53 atoms, 24 k-points): from 8 s (bands at 17 k-points) to 16 s (bands at 30 k-points) on 16 vCPUs (AMD EPYC), summing to 38 s.", "r²SCAN+SOC single point with band energies (53 atoms, 24 k-points, with a search for the band edges over many further k-points): 79 s on 16 vCPUs (AMD EPYC).", "Together these used 37 vCPU-minutes."]}}